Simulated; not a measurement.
{"formula": "Zn3(BO3)(PO4)", "space_group": "Cm", "property": "Bader charges", "method": {"name": "r²SCAN, with Bader's analysis of the density", "program": "our DFT code", "known_error": "In our tests on over 100 crystals, our DFT code's and VASP's mean charges of an element differed by 0.01 e in the median, and by about 0.3 e at most, in perchlorates, where our DFT code's match a calculation with all the electrons."}, "notes": ["A Bader charge is not an oxidation state: in a salt it's usually smaller, and in an alloy it also counts how the atoms share the space.", "Our own script averages the atoms' charges, and gives any maximum of the density on a bond between two like atoms of a non-metal or metalloid to those atoms.", "The remaining notes are on the crystal's structure and ground state.", "The gap in r²SCAN is typically 20 to 30% too narrow, by our tests."], "structure": {"cell": {"a": 9.728, "b": 12.738, "c": 4.891, "beta": 119.86}, "sites": [["Zn", "4b", 0, 0.1089, 0], ["Zn", "4b", 0.02, 0.363, 0.9975], ["Zn", "4b", 0.1911, 0.2493, 0.6926], ["B", "4b", 0.3603, 0.287, 0.3623], ["P", "2a", 0.1953, 0, 0.6936], ["P", "2a", 0.6498, 0, 0.6012], ["O", "2a", 0.0482, 0, 0.3604], ["O", "2a", 0.1471, 0, 0.9499], ["O", "2a", 0.5679, 0, 0.2373], ["O", "2a", 0.8303, 0, 0.7387], ["O", "4b", 0.0997, 0.4003, 0.7033], ["O", "4b", 0.2087, 0.2825, 0.3156], ["O", "4b", 0.2919, 0.1005, 0.7287], ["O", "4b", 0.3864, 0.2799, 0.1092], ["O", "4b", 0.4887, 0.294, 0.6639]], "relaxed_in": "r²SCAN", "starting_structure": "a measured one from the Crystallography Open Database"}, "values": {"mean_charges_e": {"Zn": 1.41, "B": 2.42, "P": 3.89, "O": -1.51}, "mean_basin_volumes_Å3": {"Zn": 9.4, "B": 1.7, "P": 2.8, "O": 14.0}}, "ground_state": {"method": "r²SCAN", "program": "our DFT code", "energy_above_hull_meV_per_atom": 5, "magnetic_order": "none"}, "run_times": {"this_property": ["Our DFT code, r²SCAN single point with Bader charges (24 atoms, 168 k-points): 24 s on 16 vCPUs (AMD EPYC)."]}}